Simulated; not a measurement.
{"formula": "Mg2SeS", "space_group": "P-4m2", "property": "band gap", "method": {"name": "HSE06, without phonons or spin–orbit coupling, but for the values that name the coupling", "program": "dft", "known_error": "In our tests on 150 semiconductors to which it gave 1 to 4 eV, HSE06 missed the measured gap by 0.3 eV on average, and was up to about 1 eV too narrow in ionic ones."}, "notes": ["In our tests on 16 gaps under 4 eV, HSE06 with the coupling was 0.2 eV narrower than measured on average, and it can be 1 eV narrower in an ionic crystal."], "values": {"band_gap_eV": 3.83, "gap_type": "direct", "valence_top_at": "Γ", "conduction_bottom_at": "Γ", "least_direct_gap_eV": 3.83, "band_gap_with_spin_orbit_eV": 3.74}, "structure": {"cell": {"a": 4.106, "c": 5.797}, "sites": [["Mg", "2g", 0, 0.5, 0.2627], ["Se", "1a", 0, 0, 0], ["S", "1c", 0.5, 0.5, 0.5]], "relaxed_in": "r²SCAN", "starting_structure": "a calculated one from the Materials Project"}, "ground_state": {"method": "r²SCAN", "program": "dft", "energy_above_hull_meV_per_atom": 26, "band_gap_eV": 3.47, "magnetic_order": "none"}, "notes_on_the_results": {"notes": ["The gap with spin–orbit coupling is HSE06's, less the 0.09 eV that the coupling takes from the gap in r²SCAN on this structure."]}, "run_times": {"this_property": ["HSE06 single point (4 atoms, 64 k-points): 5 s on 16 vCPUs (AMD EPYC).", "r²SCAN+SOC single point with band energies (4 atoms, 96 k-points, with a search for the band edges over many further k-points): 11 s on 16 vCPUs (Intel Xeon).", "Together these used 4.3 vCPU-minutes.", "Of these, the runs added for a study of the band edges with spin–orbit coupling (methods run: r²SCAN+SOC) used 2.9 vCPU-minutes.", "A calculation may also rest on runs that weren't added for it."]}}